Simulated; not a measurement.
{"formula": "CsHSO4", "space_group": "P2_1/c", "property": "Seebeck coefficient against doping and temperature", "of": {"carriers": "holes"}, "method": {"name": "Boltzmann equation at a constant relaxation time, on r²SCAN's bands with spin–orbit coupling", "program": "The DFT code and BoltzTraP2 26.3.1", "known_error": "In our only tests with gaps over 1 eV in r²SCAN, on three oxides and TiCoSb, whose gaps reach 2.2 eV, it fell short of all 14 measured coefficients, typically by a third. Our checks add no k-points between the lines that a note describes, so a value can occasionally be off by several times what they show, above all where many bands cross near an edge, as in a supercell."}, "notes": ["Each mass is that of one parabolic band with as many holes and the same conductivity or Seebeck coefficient.", "The values without an axis are for grains of all orientations side by side. In so low a symmetry the axes are the conductivity's principal ones, which are found anew at each doping and temperature.", "While one sign of carrier conducts, the coefficient depends on how the relaxation time changes with energy, and not on its length. The second set of values has scattering in proportion to the density of states, which in doped crystals missed measurements by more, nearly always falling short, and sometimes had the wrong sign.", "Doping only moves the Fermi level in the static crystal's bands, which is crude at 10²¹ per cm³. Phonon drag and polarons are left out, and whether the crystal can be so doped or so heated isn't calculated.", "The remaining notes are on the crystal's structure and ground state.", "The gap in r²SCAN is typically 20 to 30% too narrow, by our tests."], "caution": "Some of these results are doubtful; see the notes after them.", "values": {"net_doping_per_cm3": [1e+18, 1e+19, 1e+20, 1e+21], "seebeck_coefficient_microvolt_per_K": {"300 K": [806, 608, 410, 213], "600 K": [847, 649, 450, 250], "900 K": [858, 660, 461, 260]}, "seebeck_coefficient_with_scattering_by_density_of_states_microvolt_per_K": {"300 K": [798, 599, 401, 209], "600 K": [853, 655, 456, 257], "900 K": [863, 665, 466, 265]}, "seebeck_coefficient_by_axis_microvolt_per_K": {"best conducting": {"300 K": [784, 585, 387, 187], "600 K": [868, 669, 471, 270], "900 K": [868, 670, 471, 269]}, "second": {"300 K": [836, 637, 439, 244], "600 K": [824, 626, 427, 227], "900 K": [841, 642, 444, 243]}, "third": {"300 K": [800, 601, 403, 205], "600 K": [837, 638, 440, 239], "900 K": [871, 673, 474, 276]}}, "conductivity_over_relaxation_time_1e18_per_ohm_m_s": {"300 K": [0.00082, 0.0082, 0.081, 0.74], "600 K": [0.00052, 0.0052, 0.052, 0.5], "900 K": [0.0004, 0.004, 0.039, 0.38]}, "conductivity_over_relaxation_time_by_axis_1e18_per_ohm_m_s": {"best conducting": {"300 K": [0.0012, 0.012, 0.12, 1.1], "600 K": [0.00079, 0.0079, 0.078, 0.77], "900 K": [0.00064, 0.0064, 0.064, 0.62]}, "second": {"300 K": [0.00099, 0.0099, 0.099, 0.95], "600 K": [0.00065, 0.0065, 0.064, 0.6], "900 K": [0.00044, 0.0044, 0.044, 0.42]}, "third": {"300 K": [0.00024, 0.0024, 0.023, 0.21], "600 K": [0.00014, 0.0014, 0.014, 0.13], "900 K": [0.0001, 0.001, 0.01, 0.099]}}, "fermi_level_below_the_valence_band_top_eV": {"300 K": [-0.2, -0.14, -0.08, -0.02], "600 K": [-0.44, -0.32, -0.2, -0.08], "900 K": [-0.69, -0.51, -0.33, -0.15]}, "conductivity_mass_in_electron_masses": {"300 K": [34, 34, 35, 38], "600 K": [54, 54, 54, 57], "900 K": [71, 71, 72, 74]}, "seebeck_mass_in_electron_masses": {"300 K": [11, 11, 11, 11], "600 K": [7.7, 7.7, 7.7, 7.3], "900 K": [5.6, 5.6, 5.6, 5.3]}, "highest_power_factor_over_relaxation_time_1e10_W_per_m_K2_s": {"300 K": 3.4, "600 K": 3.1, "900 K": 2.6}, "doping_at_that_power_factor_per_cm3": {"300 K": 1e+21, "600 K": 1e+21, "900 K": 1e+21}, "seebeck_coefficient_at_that_power_factor_microvolt_per_K": {"300 K": 213, "600 K": 250, "900 K": 260}, "gap_of_these_bands_eV": 6.28}, "structure": {"cell": {"a": 7.783, "b": 8.172, "c": 7.732, "beta": 110.61}, "sites": [["Cs", "4e", 0.2147, 0.1292, 0.2088], ["H", "4e", 0.3701, 0.7049, 0.9529], ["S", "4e", 0.2479, 0.6316, 0.2216], ["O", "4e", 0.1025, 0.7507, 0.142], ["O", "4e", 0.1951, 0.0014, 0.8167], ["O", "4e", 0.3323, 0.5729, 0.0901], ["O", "4e", 0.4134, 0.727, 0.368]], "relaxed_in": "r²SCAN", "starting_structure": "a measured one from the Crystallography Open Database"}, "ground_state": {"method": "r²SCAN", "program": "dft", "energy_above_hull_meV_per_atom": 0, "magnetic_order": "none"}, "notes_on_the_results": {"notes": ["The holes are so heavy that they may hop rather than move in bands, which the calculation assumes.", "The bands have a gap of 6.28 eV, against a gap of 6.28 eV without spin–orbit coupling.", "Within 0.3 eV of their top, the valence bands have maxima at Γ (one valley), at Γ (one valley, 0.03 eV lower) and at the zone-boundary point k = (0.5, 0, −0.5) (one valley, 0.09 eV lower). Here k is in the reciprocal axes of the conventional cell. Valleys with a barrier of under 15 meV between them count as one. Where two bands cross, the interpolation can make the crossing look like a valley.", "The sums count the calculated bands' states within 1.2 eV of the band edges, with BoltzTraP2's limit on the Fermi function's argument (fd._FD_XMAX) set to 60. For the second set, our script finds the mean squared velocity at each energy in bins of 0.005 meV, on up to eight randomly shifted k-meshes.", "BoltzTraP2 interpolated the bands from 340 k-points that symmetry leaves distinct, and misses further points near the edges by about 1 meV. The crystal's lattice planes lie up to 8.2 Å apart, so each k-point near a band edge was put on a line of 12 across the zone, at right angles to those planes. As a check, the sums were repeated with lines of half as many, and with a Fourier series that is smoother from one line to the next, each time with other random shifts. That changes the given tables of Seebeck coefficients and conductivities by 3% or less, with a coefficient's size taken as at least 86 μV/K and at most 500.", "The highest power factor is sought among the dopings of 10¹⁷ to 10²¹ per cm³ that give the coefficient the carriers' own sign, and leave the Fermi level within 0.5 eV of the gap. At 300, 600 and 900 K it is still rising at one of those limits."]}, "run_times": {"this_property": ["r²SCAN+SOC single point with band energies, 3 runs (28 atoms, 3×3×3 k-mesh): from 52 s (bands at 35 k-points) to 78 s (bands at 59 k-points) on 16 vCPUs (Intel Xeon), summing to 3.1 min.", "r²SCAN+SOC single point with band energies (28 atoms, 3×3×3 k-mesh, bands at 244 k-points): 3.1 min on 16 vCPUs (Intel Xeon).", "BoltzTraP2, band interpolation and Boltzmann transport, 3 runs (28 atoms, 14 bands): from 16 s (234 irreducible k-points) to 18 s (340 irreducible k-points) on 4 vCPUs (Intel Xeon), summing to 50 s.", "BoltzTraP2, band interpolation and search for valleys (28 atoms, 14 bands, 102 irreducible k-points): 2 s on 4 vCPUs (AMD EPYC).", "Together these used 1.7 vCPU-hours."]}}